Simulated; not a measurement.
{"formula": "Mn2GaC", "space_group": "R-3m", "property": "optical response and colour of a metal", "method": {"name": "r²SCAN", "program": "dft", "known_error": "In our tests on 21 metals, its reflectance near 633 nm missed the measured one by 4 percentage points in the median, but by 19 to 28 in copper, TiN and AuAl₂, and in an earlier test by 38 in VN."}, "notes": ["The spectrum is that of independent particles, without local fields or spin–orbit coupling. The free electrons' damping isn't calculated, but taken as 0.1 eV. The transitions between bands are smeared by 0.1 eV, and their lifetimes, which would smooth peaks and dips, are left out.", "A reflectance is a flat surface's at normal incidence, and the colour is that of its mirror reflection in daylight. They and ε are means over polarisations. The film is free-standing and has that mean ε, and the sunlight is AM1.5G. The sphere is far smaller than the wavelength, and a value for a range is a mean over photon energy.", "These are the figures of the magnetic order that is given, and can change much with that order. The plasma energy and colour can be far off if the moments are false.", "The lowest plasmon is taken as the first energy at which ε₁ rises through zero with an ε₂ under 2, or under 5 if that zero is sharp. The strongest peak of energy loss can lie far higher. Over 8 eV ε₁ often grazes zero, so the plasmon can be many eV wide, and another zero could have counted. Its energy hasn't been tested against measurement.", "The remaining notes are on the crystal's structure and ground state.", "r²SCAN can give a metal moments that are too large, or that the real one lacks, and can choose the wrong order."], "caution": "The crystal's structure or ground state is in some doubt; see the notes after the results.", "structure": {"cell": {"a": 2.871, "c": 19.019}, "sites": [["Mn", "6c", 0, 0, 0.2232], ["Ga", "3a", 0, 0, 0], ["C", "3b", 0, 0, 0.5]], "relaxed_in": "r²SCAN", "starting_structure": "a calculated one from the Alexandria database"}, "values": {"unscreened_plasma_energy_of_free_electrons_eV": 2.53, "least_unscreened_plasma_energy_over_polarisations_eV": 1.93, "polarisation_of_plasmon_and_onset": "across c", "lowest_plasmon_eV": 13.18, "interband_onset_eV": null, "reflectance_percent": {"450 nm": 53, "550 nm": 59, "633 nm": 58, "650 nm": 58}, "permittivity_at_633_nm": {"ε1": 5.2, "ε2": 29}, "interband_ε2": {"0.5 eV": 42, "0.75 eV": 31, "1 eV": 25, "1.25 eV": 29, "1.5 eV": 32, "2 eV": 29, "3 eV": 17, "5 eV": 14}, "colour_CIELAB": {"L*": 81, "a*": -1, "b*": 4, "C*": 4}, "sunlight_absorbed_by_an_opaque_piece_percent": 44, "daylight_through_a_10_nm_film_percent": 16, "width_of_hyperbolic_range_eV": 0.0, "absorption_of_a_small_sphere_in_water_um2_per_um3": {"400 to 700 nm": 12, "700 to 1350 nm": 3.3}, "mean_interband_ε2_from_800_to_2500_nm": 30}, "ground_state": {"method": "r²SCAN", "program": "dft", "energy_above_hull_meV_per_atom": 28, "magnetic_order": "antiferromagnetic"}, "notes_on_the_results": {"notes": ["The free electrons' plasma energy is 2.53 eV (2.8 across c and 1.9 along c). The plasmon is given for light polarised across c, where the crystal conducts best. That polarisation's ε₁ first rises through zero at 0.42 eV, but with an ε₂ of 43 that is too damped to count as a plasmon. The lowest zero that is sharp, or has little loss, is the plasmon at 13.18 eV.", "Up to 8 eV, the mean ε₂ of the transitions between bands has a local peak of 39 at 1.7 eV. For light polarised across c, the ε₂ of the transitions between bands is already over 1 at 0.3 eV, the lowest energy that is looked at, so no onset is given. A clear window, in which it stays under 1 just above the plasmon, is looked for only where the plasmon lies under 5 eV.", "At 633 nm, by axis, ε is −0.31 + 32i across c and 16 + 23i along c. Depending on the polarisation, it reflects 61% across c and 51% along c, a contrast of 10 points.", "The absorption of a small sphere of it in water has no strong, clear peak between 0.5 and 5 eV, but rises to 39 μm² per μm³ by 5 eV. The sphere's plasmon needs ε₁ near −3.5 and a small ε₂.", "From 3.56 eV to 4.31 eV, ε₁ is negative for one polarisation and positive for another, and that is the widest of several such stretches. But to count as hyperbolic it has to be larger in size than ε₂ in both, and no such range is 0.05 eV wide. Within that stretch it comes nearest at 4.23 eV, where ε is −1.4 + 12i across c and 1.5 + 12i along c.", "The remaining notes are on the crystal's structure and ground state.", "The crystal lies 28 meV per atom above another structure of this formula, one built by analogy with a form of Cr₂GaC, in space group P6_3/mmc."]}, "run_times": {"this_property": ["r²SCAN single point with independent-particle optics (8 atoms, 1,323 k-points, 99 bands, k·p interpolation between the k-points, spin-polarised): 69 s on 16 vCPUs (Intel Xeon)."]}}